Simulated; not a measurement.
{"step": "CoCp(CO)* → Co(Cp)* + CO*", "abbreviations": {"Cp": "cyclopentadienyl, C5H5"}, "face": "CoSi₂(110)", "about": "Part of a network of reactions for the thermal atomic layer deposition of CoSi2 on itself. The slab was cut from the crystal at rev-vdW-DF2's lattice (a = 5.349 Å), and is 7.6 Å thick, with its lowest 60% of atoms held and Co and Si outermost. In rev-vdW-DF2 its surface energy is 16% above that of the lowest face that was tried, (111), at chemical potentials midway between those of the film's equilibria with its two neighbouring solids. In rev-vdW-DF2's tests of this slab with Cl, CO and an adatom, a finer k-mesh than the energies' moved an energy of adsorption by up to 0.03 eV (1.8%), a wider cell (where the site was the same) by 0.02 eV (1.3%), and more held layers by 0.03 eV (1.8%), where the percentages are of those energies' mean size.", "method": "Plane-wave PAW DFT in our DFT code. rev-vdW-DF2 made the structures and vibrations, from starts that learned potentials proposed, and r²SCAN+rVV10, optB88-vdW and RPBE are single points on those structures. optB88-vdW is close kin to rev-vdW-DF2, so their agreement shows little, and RPBE has no dispersion, so it binds large fragments too weakly. A star marks what is adsorbed. Each fragment is alone in its cell on a clean face, where a film that grows is crowded and rough. Energies are electronic, with no zero-point energy unless they say so. The slab is Co30Si60, with its lowest 54 atoms held, in a cell of 1.21 nm² by 25 Å, with a dipole correction. Its k-mesh is 2×2 shifted for structures and 3×3 shifted for energies, which are extrapolated from a Gaussian smearing of 0.2 eV. Each energy had a search for lower electronic states. rev-vdW-DF2's also tested for a magnet, and the other methods have spin only where it found one. Wavenumbers are with the slab held still, so by the reduced mass the stretch of a bond to one of its atoms is too low, by up to about half where that atom is much the lighter. Reactants and products are each at their lowest found, and apart, from runs that aren't among those timed here. Atoms count as bonded within 1.22 times the sum of their covalent radii plus 0.1 Å, and hollows of different stacking aren't told apart.", "search": "The learned potential PET-MAD began 18 scans and 40 guesses with the bonds half made, and refined the lowest, which it also tried at 24 other places. Another learned potential climbed from 32 copies of the lowest tops. DFT tried 3 of the lowest paths, and a lower one may exist. Moves between sites and conformers are taken to be faster than the step. One calculator jumped between all these structures, which is the likely cause of any warning on its trajectory's energy.", "known_errors": ["Against 15 barriers of small molecules on Ru, Rh, Ir and NiAl, derived from measurements (three are those of functionals that match molecular beams, one of them RPBE), the mean absolute error was 0.41 eV (46% of the mean size) in rev-vdW-DF2, 0.50 (55%) in r²SCAN+rVV10, 0.35 (39%) in optB88-vdW and 0.16 (18%) in RPBE. On average rev-vdW-DF2 put the 7 from the gas 0.56 eV (77%) too low, the 5 splittings on the surface 0.29 eV (31%) too low and the 3 recombinations 0.28 eV (22%) too high. In rev-vdW-DF2, 29 differences between them of over 0.2 eV (0.87 on average) were 58% off, and 86% had the right sign. So rev-vdW-DF2 missed our pass mark (0.2 eV and 25%, with differences under 50% off and 85% right in sign). RPBE met it. Trends between faces are barely tested. No measured case had a halogen, a precursor or a large ligand, or was on Mo or a silicide.", "In all 26 whole reactions that were checked against tabulated enthalpies (of metal halides, carbonyls and RuO₄), all four methods put the way from the gaseous precursor to the film too far uphill, by a mean 1.6 to 1.9 eV a molecule (47% to 57% of the mean size). Their spread doesn't show this error, and how it's shared among the steps is unknown.", "A random 162 steps were searched again on PET-MAD alone, about three times as hard and from another seed. In rev-vdW-DF2 its top was over 0.1 eV lower (about 14% of a typical barrier) in 24, and that much higher in 11. Only 10 of the lower ones were converged saddles that lead to the products, and those were at most 0.5 eV lower.", "As a test of the program alone, VASP made r²SCAN+rVV10 single points on the same structures for 1099 steps of smaller fragments without spin. Its barriers differed from our DFT code's by a mean 0.004 eV (0.6% of their mean size), and by at most 0.03."], "outcome": "The top is a saddle that was converged on DFT's forces, with a negative curvature along its mode. DFT relaxations from its two sides gave the structures before and after it. Those could stop at 0.05 eV/Å, so either may be a shelf and no true minimum.", "top_above_the_reactants_eV": {"rev-vdW-DF2": 0.61, "r²SCAN+rVV10": 0.77, "optB88-vdW": 0.54, "RPBE": 0.61, "range": "0.23 eV, 36% of their mean size (0.23 eV without RPBE)"}, "reaction_energy_eV": {"rev-vdW-DF2": -0.5, "r²SCAN+rVV10": -0.5, "optB88-vdW": -0.33, "RPBE": -0.25, "range": "0.25 eV, 63% of their mean size (0.17 eV without RPBE)", "signs": "agree"}, "rates": {"about": "By transition-state theory, at kT/h over the highest in free energy of the top and the two sides, with no tunnelling, diffusion or count of equivalent paths. Where two fragments meet, a constant is per site, and is to be multiplied by both coverages. The adsorbate's atoms vibrate harmonically on a rigid slab, with imaginary modes and those under 50 cm⁻¹ raised to that, which understates the entropy of what is loosely bound.", "°C": [200, 300, 400], "forward": {"rev-vdW-DF2_zero_point_change_to_the_top_eV": -0.01, "rev-vdW-DF2_prefactor_over_the_top_at_300_°C_per_s": "4.7e+12", "log10_rate_constant_per_s": {"rev-vdW-DF2": [6.3, 7.4, 8.2], "r²SCAN+rVV10": [4.6, 6.0, 7.0], "optB88-vdW": [7.0, 8.0, 8.8], "RPBE": [6.3, 7.5, 8.2], "range": [2.4, 2.0, 1.8], "range_without_RPBE": [2.4, 2.0, 1.8]}}, "backward": {"rev-vdW-DF2_zero_point_change_to_the_top_eV": 0.02, "rev-vdW-DF2_prefactor_over_the_top_at_300_°C_per_s": "1.2e+13", "log10_rate_constant_per_s": {"rev-vdW-DF2": [1.0, 3.1, 4.6], "r²SCAN+rVV10": [-0.7, 1.7, 3.4], "optB88-vdW": [3.5, 5.2, 6.4], "RPBE": [3.7, 5.3, 6.5], "range": [4.4, 3.6, 3.1], "range_without_RPBE": [4.2, 3.5, 3.0]}}}, "in_rev-vdW-DF2": {"apart": {"CoCp(CO)*": "Co to 2 Co and 2 Si; C to 1 Co", "Co(Cp)*": "Co to 4 Co and 6 Si; C to 1 Si; C to 1 Co (×2)", "CO*": "C to 1 Co"}, "along_the_path": {"before": {"eV_against_the_top_on_the_structures_mesh": -0.1, "parting_Co1–C12_Å": 1.92, "bonded": "Co to 1 Co and 2 Si; C to 1 Co"}, "top": {"eV_against_the_top_on_the_structures_mesh": 0.0, "parting_Co1–C12_Å": 2.36, "bonded": "Co to 1 Co and 2 Si; C to 1 Co"}, "after": {"eV_against_the_top_on_the_structures_mesh": -0.58, "parting_Co1–C12_Å": 3.68, "bonded": "Co to 3 Si; C to 1 Co"}}, "at_the_top": {"bonds_to_the_slab_Å": {"Co1–Si(s)": [2.42, 2.42], "Co1–Co(s)": [2.44], "C12–Co(s)": [1.77]}, "own_bonds_Å": {"Co1–C2": 2.09, "Co1–C4": 2.09, "C2–C4": 1.42, "Co1–C6": 2.1, "C4–C6": 1.43, "Co1–C8": 2.09, "C6–C8": 1.43, "Co1–C10": 2.09, "C2–C10": 1.43, "C8–C10": 1.43, "Co1–C12": 2.36, "C12–O13": 1.17}, "bader_charge_e": -0.16, "bader_charges_e": {"Co1": 0.3, "C2": -0.08, "C4": -0.1, "C6": -0.11, "C8": -0.1, "C10": -0.09, "C12": 0.79, "O13": -1.13}, "work_function_eV": {"clean": 5.09, "with_it": 4.6}, "d_band_centre_of_the_bonded_atoms_when_clean_eV": -1.17, "largest_move_of_a_slab_atom_Å": 0.22, "wavenumbers_cm-1": "135i 58 63 65 94 141 147 189 326 332 359 378 449 463 559 564 795 806 814 827 832 891 901 987 994 1038 1043 1108 1241 1334 1338 1399 1408 1887 3095 3134 3137 3147 3157", "structure_Å": "Co1 0.00 0.00 1.73; C2 0.02 -0.74 3.68; H3 -0.54 -1.60 4.02; C4 1.34 -0.76 3.15; H5 1.97 -1.63 3.03; C6 1.70 0.59 2.81; H7 2.66 0.92 2.42; C8 0.59 1.44 3.13; H9 0.55 2.51 3.00; C10 -0.45 0.62 3.67; H11 -1.42 0.96 4.00; C12 -2.22 -0.79 1.86; O13 -2.81 -0.99 2.85; Co(s) -1.76 -0.64 0.16; Si(s) -0.89 1.58 0.13; Si(s) 0.32 -1.80 0.13"}}, "run_times": ["a search for a fragment's poses with the learned potential PET-MAD (103 atoms): 1,263 s on 16 vCPUs (Intel Xeon).", "a search for a step's saddles with the learned potential PET-MAD (103 atoms): 2,287 s on 16 vCPUs (Intel Xeon).", "rev-vdW-DF2 search for a saddle and its ends in our DFT code, with the learned potential PET-MAD choosing the steps, 2 runs (103 atoms): 783 to 1,842 s each on 16 vCPUs (AMD EPYC, Intel Xeon).", "rev-vdW-DF2 relaxation of a slab in our DFT code (90 atoms): 25 s on 16 vCPUs (AMD EPYC).", "rev-vdW-DF2 single point on a slab in our DFT code, with a search for lower electronic states, 3 runs (90 to 103 atoms): 59 to 689 s each on 16 vCPUs (AMD EPYC, Intel Xeon).", "r²SCAN+rVV10 single point on a slab in our DFT code, with a search for lower electronic states, 2 runs (90 to 103 atoms): 132 to 145 s each on 16 vCPUs (AMD EPYC).", "optB88-vdW single point on a slab in our DFT code, with a search for lower electronic states, 2 runs (90 to 103 atoms): 126 to 154 s each on 16 vCPUs (Intel Xeon).", "RPBE single point on a slab in our DFT code, with a search for lower electronic states, 2 runs (90 to 103 atoms): 38 to 79 s each on 16 vCPUs (AMD EPYC, Intel Xeon).", "searches for saddles and their ends with a learned potential, and not DFT (103 atoms): 54 s on one shared H100.", "rev-vdW-DF2 force constants of an adsorbate by finite differences in our DFT code, 3 runs (103 atoms): 308 to 638 s each on 16 vCPUs (AMD EPYC, Intel Xeon)."]}